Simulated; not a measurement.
{"fragment": "C2H5", "formula": "C2H5", "covered_by": "(EtCp)*, 3 in the cell, or 1.9 a nm²", "abbreviations": {"EtCp": "ethylcyclopentadienyl, C7H9"}, "face": "Ru(0001)", "about": "Part of a network of reactions for the thermal atomic layer deposition of Ru on itself. The slab was cut from the crystal at rev-vdW-DF2's lattice (a = 2.711, c = 4.276 Å), and is 6.4 Å thick, with its lowest 50% of atoms held. In rev-vdW-DF2's tests of this slab with Cl, CO and an adatom, a finer k-mesh than the energies' moved an energy of adsorption by up to 0.01 eV (0.5%), a wider cell (where the site was the same) by 0.01 eV (0.6%), and more held layers by 0.07 eV (3.3%), where the percentages are of those energies' mean size.", "method": "Plane-wave PAW DFT in our DFT code. rev-vdW-DF2 made the structures and vibrations, from starts that learned potentials proposed, and r²SCAN+rVV10, optB88-vdW and RPBE are single points on those structures. optB88-vdW is close kin to rev-vdW-DF2, so their agreement shows little. RPBE has no dispersion, so it binds large fragments too weakly, to the slab and to each other. A star marks what is adsorbed. Energies are electronic, with no zero-point energy unless they say so. PET-MAD ran with D3 dispersion. The slab is Ru100, with its lowest 50 atoms held, in a cell of 1.59 nm² by 25 Å, with a dipole correction. Its k-mesh is 2×2 shifted for structures and 3×3 shifted for energies, which are extrapolated from a Gaussian smearing of 0.2 eV. Each energy had a search for lower electronic states. rev-vdW-DF2's also tested for a magnet, and the other methods have spin only where it found one. In a bond or a structure the slab's atoms are marked (s) and the layer's (l), and z is from the slab's highest atom under the layer alone. Atoms count as bonded within 1.22 times the sum of their covalent radii plus 0.1 Å, and hollows of different stacking aren't told apart. Wavenumbers are with the slab held still, so by the reduced mass the stretch of a bond to one of its atoms is too low, by up to about half where that atom is much the lighter. The layer is held still too, so the stretch of a heavy atom's bond to one of its light atoms can be several times too low. The layer's copies are spectators, and whatever the equation names is added to them. Every structure has that same count, which stay whole on the slab but are arranged anew, and its energy is taken against the layer alone, as its own search arranged it, which needn't be the lowest way. What is added can squeeze the spectators into the rest of a small cell, which can cost more than on a wide face at this coverage. Only a metal atom that is added, bare or in a complex, may bond to spectators, and not if one of its ligands is their like. Any other bond to one counts as another species, and so as another step. Whether such a layer would form, or last at a process's temperature, isn't tested here.", "the_layer_alone_in_rev-vdW-DF2": {"copies_by_their_bonds": {"C to 1 Ru (×4); C to 2 Ru": 2, "C to 1 Ru (×5)": 1}}, "known_errors": ["Against 9 binding energies of H, O and small molecules on Ru, Rh and Ir, derived from measurements, the mean absolute error was 0.33 eV (29% of the mean size) in rev-vdW-DF2, 0.49 (43%) in r²SCAN+rVV10, 0.33 (29%) in optB88-vdW and 0.29 (25%) in RPBE. In rev-vdW-DF2, all of them were too strong. RPBE's error is mostly that of NH₃ and two alkanes, which it binds too weakly or not at all. In rev-vdW-DF2, 7 differences between them of over 0.2 eV (0.61 on average) were 25% off, and 100% had the right sign. So rev-vdW-DF2 missed our pass mark (0.2 eV and 25%, with differences under 50% off and 85% right in sign). Trends between faces are barely tested. No measured case had a halogen, a precursor or a large ligand, or was on Mo or a compound.", "That check is of clean faces. Among spectators only two values were checked, water's binding among O on Ru and CO's barrier to burning among O on Rh (with 0.44 of a layer, against the measured 0.5), and the mean absolute error was 0.18 eV (20% of the mean size) in rev-vdW-DF2, 0.33 (37%) in r²SCAN+rVV10, 0.18 (21%) in optB88-vdW and 0.27 (30%) in RPBE. These are too few for a pass.", "A lower arrangement may exist. A fragment that is no step's reactant has seldom had such a start.", "Of 161 random states and tops on covered faces, a search twice as long from another seed found one lower by over 0.1 eV for 29 (18%), by 1.12 eV at most, and only a higher one for 25. It found one for 1 of the 2 that had none.", "In 14 random cases with no spin in the narrower cells, VASP's r²SCAN+rVV10 gave the saddles' heights over their two ends within 0.008 eV of this program's on average (1.0% of their mean size), and 0.04 eV at worst."], "search": "The learned potential PET-MAD relaxed 73 starts, and then 32 changes to the lowest. Some were set aside, as a spectator broke up (9 starts); it bonded to a spectator (5 starts); it broke up (2 starts). Another learned potential relaxed the lowest again. DFT relaxed 4 of the proposed structures.", "reaction": "2 CH4(g) → C2H5* + 1.5 H2(g)", "its_energy_eV": {"covered": {"rev-vdW-DF2": 1.1, "r²SCAN+rVV10": 1.12, "optB88-vdW": 1.07, "RPBE": 2.24, "range": "1.17 eV, 85% of their mean size (0.05 eV without RPBE)", "signs": "agree"}, "clean": {"rev-vdW-DF2": 0.74, "r²SCAN+rVV10": 0.72, "optB88-vdW": 0.82, "RPBE": 1.64}}, "rise_from_the_clean_face_eV": {"rev-vdW-DF2": 0.36, "r²SCAN+rVV10": 0.4, "optB88-vdW": 0.25, "RPBE": 0.6, "range": "0.35 eV, 87% of their mean size (0.15 eV without RPBE)", "signs": "agree"}, "in_rev-vdW-DF2": {"bonded": "C to 2 Ru; H to 1 Ru", "bonded_on_the_clean_face": "C to 3 Ru; H to 1 Ru (×2)", "bonds_to_the_slab_Å": {"C1–Ru(s)": [2.16, 2.5], "H3–Ru(s)": [1.97]}, "own_bonds_Å": {"C1–H2": 1.11, "C1–H3": 1.15, "C1–C4": 1.53, "C4–H5": 1.11, "C4–H6": 1.11, "C4–H7": 1.1}, "bader_charge_e": -0.29, "bader_charges_e": {"C1": -0.22, "H2": 0.0, "H3": -0.06, "C4": 0.03, "H5": -0.02, "H6": -0.03, "H7": 0.0}, "work_function_eV": {"the_layer_alone": 3.76, "with_it": 3.65}, "wavenumbers_cm-1": "62 139 200 214 243 404 557 882 951 973 1150 1210 1339 1367 1399 1420 2461 2830 2888 2905 2998", "to_the_nearest_spectators_Å": ["H3–H(l) 2.13", "H7–H(l) 2.21", "H6–H(l) 2.43"], "structure_Å": "C1 0.00 0.00 1.83; H2 -0.27 -0.95 2.32; H3 1.14 -0.08 1.78; C4 -0.27 1.19 2.75; H5 0.26 1.09 3.72; H6 0.05 2.15 2.29; H7 -1.35 1.29 2.97; Ru(s) -1.06 0.02 -0.05; Ru(s) 1.56 0.05 -0.13; H(l) 2.25 -1.73 2.57; H(l) -3.47 0.91 2.49; H(l) -0.71 4.45 2.30"}, "notes": ["Some of the clean face's values are from a cell of another width."], "run_times": ["a search for a fragment's layers with the learned potential PET-MAD (244 atoms): 4,527 s on 16 vCPUs (AMD EPYC).", "anneals by molecular dynamics, and relaxations with a learned potential, and not DFT (148 atoms): 138 s on one shared H100.", "relaxations with a learned potential, and not DFT, 2 runs (148 to 155 atoms): 2 s each on one shared H100.", "rev-vdW-DF2 relaxation of a slab in our DFT code, 8 runs (148 to 155 atoms): 525 to 1,551 s each on 16 vCPUs (AMD EPYC, Intel Xeon).", "rev-vdW-DF2 single point on a slab in our DFT code, with a search for lower electronic states, 5 runs (148 to 155 atoms): 71 to 1,115 s each on 16 vCPUs (AMD EPYC, Intel Xeon).", "a search for a fragment's poses with the learned potential PET-MAD (107 atoms): 191 s on 16 vCPUs (AMD EPYC).", "a search for a fragment's poses among spectators with the learned potential PET-MAD (155 atoms): 665 s on 16 vCPUs (AMD EPYC).", "r²SCAN+rVV10 single point on a slab in our DFT code, with a search for lower electronic states, 2 runs (148 to 155 atoms): 371 to 566 s each on 16 vCPUs (AMD EPYC).", "optB88-vdW single point on a slab in our DFT code, with a search for lower electronic states, 2 runs (148 to 155 atoms): 160 to 176 s each on 16 vCPUs (AMD EPYC, Intel Xeon).", "RPBE single point on a slab in our DFT code, with a search for lower electronic states, 2 runs (148 to 155 atoms): 97 to 125 s each on 16 vCPUs (AMD EPYC).", "rev-vdW-DF2 force constants of an adsorbate by finite differences in our DFT code, 2 runs (155 atoms): 655 to 1,361 s each on 16 vCPUs (AMD EPYC, Intel Xeon)."]}